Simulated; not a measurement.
{"formula": "BaCuSbSe3", "space_group": "Pbam", "property": "refractive index and optical absorption", "method": {"name": "r²SCAN+rVV10 by independent particles, moved to HSE06's gap, without excitons, local fields, phonons or spin–orbit coupling", "program": "dft", "known_error": "In our tests on 54 crystals with direct gaps over 1.2 eV, it missed the refractive index measured below the gap by 3% on average, while Abbe numbers were about a quarter too high, and absorption near the edge was often only half the measured."}, "notes": ["If p, d or f levels of Sb form a band edge, spin–orbit coupling mixes them, which can brighten a weak or forbidden transition, though not one that parity forbids, and can shrink the spread between polarisations.", "The onsets share the error of HSE06's gap. In our tests on 80 compounds of Cu or Ag, HSE06 missed the measured gap by 0.35 eV on average, and was usually too narrow.", "The remaining notes are on the crystal's structure and ground state.", "r²SCAN+rVV10 puts Cu's and Ag's filled d levels too high, so such a compound's gap is typically 0.6 to 1.1 eV too narrow, and can close."], "caution": "Some of these results are doubtful; see the notes after them.", "structure": {"cell": {"a": 12.059, "b": 12.92, "c": 8.613}, "sites": [["Ba", "4g", 0.006, 0.1648, 0], ["Ba", "4h", 0.1663, 0.5172, 0.5], ["Cu", "8i", 0.2302, 0.3275, 0.243], ["Sb", "4g", 0.1976, 0.5372, 0], ["Sb", "4h", -0.0027, 0.218, 0.5], ["Se", "4g", 0.2376, 0.7374, 0], ["Se", "4h", 0.2166, 0.7635, 0.5], ["Se", "8i", 0.027, 0.3491, 0.274], ["Se", "8i", 0.1617, 0.9919, 0.217]], "relaxed_in": "r²SCAN+rVV10", "starting_structure": "a guess, made by putting other elements into another crystal's structure, and relaxing or resizing it with learned potentials"}, "values": {"refractive_index_at_long_wavelengths": 2.72, "electronic_permittivity": 7.4, "refractive_index_at_589_nm": 3.23, "refractive_index_at_589_nm_by_polarisation": {"along a": 3.23, "along b": 3.2, "along c": 3.24}, "birefringence_at_long_wavelengths": 0.009, "birefringence_at_589_nm": 0.036, "abbe_number": null, "onset_of_direct_absorption_at_1_per_μm_eV": 1.93, "onset_above_band_gap_eV": 0.33, "onset_of_direct_absorption_at_10_per_μm_eV": 2.38, "direct_absorption_at_589_nm_per_μm": 3.0, "efficiency_of_an_ideal_solar_cell_0.5_μm_thick_by_direct_absorption_percent": 20.7}, "ground_state": {"method": "r²SCAN+rVV10", "program": "dft", "energy_above_hull_meV_per_atom": 0, "magnetic_order": "none"}, "notes_on_the_results": {"notes": ["Every transition is moved up by 0.69 eV, which makes the least direct gap 1.60 eV, as in HSE06. That is also its band gap.", "The transition across r²SCAN+rVV10's least direct gap, at Γ, is forbidden or nearly so: its Kane energy 2|p|²/m is under 0.01 eV. The first transition at that point whose mean Kane energy is 1 eV or more lies 1.48 eV higher.", "Direct absorption that is under 1 per μm, but can still matter in a thick piece, begins at the least direct gap of 1.60 eV.", "Some polarisation reaches 1 per μm at 1.87 eV, and at 2.03 eV all of them do, a spread of 0.16 eV. By axis, it is first reached at 1.93 eV along a, 1.87 eV along b and 2.03 eV along c.", "Up to 9 eV, the mean ε₂, smoothed by 0.1 eV, has a peak of 8.2 at 5.0 eV.", "Light of 589 nm lies above the direct gap, so the index there is the real part of a complex one, which we haven't tested and which can change fast with the wavelength. The mean index rises by 0.1439 from 656 to 486 nm, for an Abbe number of 15.5, which doesn't count, since the crystal absorbs at or near those wavelengths.", "Sunlight (AM1.5G) offers 25.5 mA/cm² above the band gap of 1.60 eV, of which a film 500 nm thick on a mirror, with no reflection at its front, absorbs 17.5. With only the radiative loss of a perfect absorber with that gap, a film's efficiency would be 20.7%.", "Spin–orbit coupling, which is left out, narrows the least direct gap by 0.06 eV, and may move the onsets by as much."]}, "run_times": {"this_property": ["HSE06 single point with band energies (48 atoms, 4 k-points, bands at 3 k-points): 58 s on 32 vCPUs (Intel Xeon).", "r²SCAN+rVV10 single point with independent-particle optics (48 atoms, 24 k-points, 12-point k-mesh for the optics, 645 bands, k·p interpolation between the k-points): 4.7 min on 16 vCPUs (Intel Xeon).", "r²SCAN+rVV10 single point with independent-particle optics (48 atoms, 24 k-points, 1 k-point for the optics, 113 empty bands): 61 s on 16 vCPUs (AMD EPYC).", "Together these used 2.0 vCPU-hours."]}}